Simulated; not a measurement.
{"formula": "Fe5Co2Ni3", "space_group": "C2/m", "property": "relaxed structure and formation energy", "method": {"name": "r²SCAN", "program": "dft", "known_error": "On magnetic metals in our tests, it missed measured formation enthalpies by 0.08 eV per atom and volumes by 2% on average. Its competing phases and elements may have used any of our builds. Put on one zero, their energies agreed within 0.13 meV per atom in nine of ten, but about one magnetic run in fifty ended in another state."}, "notes": ["A learned potential took the relaxation's first steps, and DFT finished it. No distortion of lower symmetry was looked for, except any that an order of spins or orbitals brings, so the crystal may be unstable against one.", "The hull is built from a list of measured and predicted phases of these elements, in the same method. Most of those were relaxed by a learned potential and then loosely by DFT, which in a few left the potential's cell as it was.", "In our tests the cohesive energies of 22 transition metals missed by 0.4 eV per atom on average, and a compound carries its elements' errors in proportion.", "The states at the Fermi level are averaged over about 0.1 eV.", "A label such as Fe1 counts that element's sites, in the structure's order.", "The formation energy is relative to ferromagnetic bcc Fe, ferromagnetic fcc Co (lower in r²SCAN than its usual form) and ferromagnetic fcc Ni.", "Our list of phases has no other structure of this formula, so none was compared.", "r²SCAN puts the magnetic metals Cr, Fe and Co too low in energy beside many of their compounds, so one that has been made can seem unstable, most of all where that element is among its competing phases. In our tests, the formation energies of CoSb, Co₂P, Zr₂Co, HfCo₂, FeGe, FeSi and Cr₃Si lay about 0.1 to 0.2 eV per atom above measured ones, but those of Pt's alloys with Cr or Fe (CrPt₃, FePt, FePt₃ and Fe₃Pt) lay about as far below.", "r²SCAN can give a metal moments that are too large, or that the real one lacks, and can choose the wrong order."], "values": {"formation_energy_eV_per_atom": -0.086, "energy_above_hull_meV_per_atom": 67, "cohesive_energy_eV_per_atom": 4.76, "band_gap_eV": 0.0, "states_at_fermi_level_per_eV_per_atom": 0.58, "unenhanced_sommerfeld_coefficient_mJ_per_K2_per_mol_of_atoms": 1.37, "density_g_per_cm3": 8.35, "volume_Å3_per_atom": 11.4, "magnetic_order": "ferromagnetic", "kind_of_order_is_decided_in_this_method": true, "net_moment_μB_per_formula_unit": 20.75, "dimensions_of_bonding": 3, "is_polar": false, "nearest_neighbours_Å": {"Fe–Ni": 2.38, "Fe–Co": 2.43}, "neighbours": {"Fe1": "2 Ni at 2.42 Å, 6 Co (4 at 2.43 and 2 at 2.57 Å) and 4 Fe at 2.75 Å", "Fe2": "7 Ni at 2.38 to 2.55 Å, 1 Co at 2.50 Å and 4 Fe (2 at 2.55 and 2 at 2.67 Å) [cuboctahedron]", "Fe3": "4 Co (2 at 2.45, 1 at 2.46 and 1 at 2.54 Å), 4 Ni (2 at 2.45, 1 at 2.46 and 1 at 2.49 Å) and 4 Fe (2 at 2.67 and 2 at 2.75 Å)", "Co": "8 Fe at 2.43 to 2.57 Å, 2 Ni at 2.70 Å and 2 Co at 2.76 Å", "Ni1": "8 Fe (2 at 2.38, 2 at 2.46 and 4 at 2.51 Å) and 4 Ni at 2.62 Å [cuboctahedron]", "Ni2": "8 Fe at 2.41 to 2.55 Å, 2 Ni at 2.62 Å and 2 Co at 2.70 Å"}, "lowest_mixture_of_other_formulas": [{"formula": "Fe9Co7", "space_group": "Pm-3m", "share_of_atoms": 0.457, "formation_energy_eV_per_atom": -0.205, "structure_is_from": "the Materials Project"}, {"formula": "FeNi", "space_group": "P4/mmm", "share_of_atoms": 0.429, "formation_energy_eV_per_atom": -0.105, "structure_is_from": "the Materials Project"}, {"formula": "FeNi3", "space_group": "Pm-3m", "share_of_atoms": 0.114, "formation_energy_eV_per_atom": -0.13, "structure_is_from": "the Materials Project"}], "energy_above_that_mixture_meV_per_atom": 67}, "structure": {"cell": {"a": 7.426, "b": 3.798, "c": 8.165, "beta": 98.16}, "sites": [["Fe", "2a", 0, 0, 0], ["Fe", "4i", 0.2113, 0, 0.5934], ["Fe", "4i", 0.3795, 0, 0.2032], ["Co", "4i", 0.3124, 0, 0.8991], ["Ni", "2d", 0, 0.5, 0.5], ["Ni", "4i", 0.075, 0, 0.2986]], "relaxed_in": "r²SCAN", "before_relaxation": {"source": "a calculated one from the Alexandria database", "space_group": "C2/m", "cell": {"a": 7.805, "b": 3.626, "c": 8.051, "beta": 92.64}, "sites": [["Fe", "2a", 0, 0, 0], ["Fe", "4i", 0.2036, 0, 0.599], ["Fe", "4i", 0.3907, 0, 0.2008], ["Co", "4i", 0.3074, 0, 0.897], ["Ni", "2d", 0, 0.5, 0.5], ["Ni", "4i", 0.0922, 0, 0.3031]]}}, "run_times": {"relaxation_and_ground_state": ["The learned potential PET-OMat, first guess at the structure, which DFT may not use (10 atoms): 9 s on 4 vCPUs (AMD EPYC).", "r²SCAN single point, 2 runs (10 atoms): 24 s (300 k-points, light settings) and 26 s (96 k-points, spin-polarised) on 4 vCPUs (Intel Xeon).", "r²SCAN single point, 48 runs (spin-polarised): from 7 s (10 atoms, 324 k-points, light settings) to 88 s (20 atoms, 420 k-points) on 16 vCPUs, summing to 26 min.", "r²SCAN relaxation, 7 runs (spin-polarised): from 20 s (10 atoms, 360 k-points, 8 steps) to 3.0 min (20 atoms, 200 k-points, 10 steps) on 16 vCPUs, summing to 9.3 min.", "r²SCAN single point with band energies, 2 runs (10 atoms, 784 k-points, bands at 273 k-points, spin-polarised): 28 to 57 s each on 16 vCPUs.", "Together these used 9.7 vCPU-hours."]}}